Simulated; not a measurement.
{"formula": "Sr3Mn2TaO9", "space_group": "P-3m1", "property": "band gap", "method": {"name": "HSE06, without phonons or spin–orbit coupling, but for the values that name the coupling", "program": "dft", "known_error": "In our tests on 44 magnetic insulators of 3d metals, HSE06 missed the measured gap, mostly an edge of absorption, by 0.7 eV on average, and was usually too wide."}, "notes": ["Whether the gap is direct is judged in the zone of the magnetic cell, which is twice as large as the crystal's primitive cell and folds its bands.", "That is with the moments along c, and is only an estimate, since a magnet's band edges may be other states in the two methods.", "The remaining notes are on the crystal's structure and ground state.", "r²SCAN+U can choose the wrong magnetic order, or give one to a crystal that really has none."], "caution": "The crystal's structure or ground state is in some doubt; see the notes after the results.", "values": {"band_gap_eV": 1.69, "gap_type": "indirect, but nearly direct", "least_direct_gap_eV": 1.71, "band_gap_with_spin_orbit_eV": 1.69, "sizes_of_the_largest_moments_within_atomic_spheres_μB": {"Mn": 3.01, "O": 0.13}}, "structure": {"cell": {"a": 5.527, "c": 6.793}, "sites": [["Sr", "1a", 0, 0, 0], ["Sr", "2d", "1/3", "2/3", 0.3197], ["Mn", "2d", "1/3", "2/3", 0.8409], ["Ta", "1b", 0, 0, 0.5], ["O", "3e", 0.5, 0, 0], ["O", "6i", 0.1676, 0.8324, 0.6683]], "relaxed_in": "r²SCAN+U (U = 1.7 eV on Mn)", "starting_structure": "a calculated one from the Alexandria database"}, "ground_state": {"method": "r²SCAN+U", "program": "dft", "energy_above_hull_meV_per_atom": 0, "band_gap_eV": 0.87, "band_gap_with_spin_orbit_eV": 0.87, "magnetic_order": "antiferromagnetic"}, "notes_on_the_results": {"notes": ["Spin–orbit coupling doesn't change the gap in r²SCAN+U on this structure, and so is taken not to change HSE06's.", "The remaining notes are on the crystal's structure and ground state.", "In its magnetic order, a distortion strains the crystal by up to 2.6% and shifts atoms by up to 0.06 Å, which is averaged out in the structure that is given."]}, "run_times": {"this_property": ["HSE06 single point with band energies (30 atoms, 18 k-points, bands at 11 k-points, spin-polarised): 1.8 min on 16 vCPUs (AMD EPYC)."]}}